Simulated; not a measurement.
{"formula": "LaZrSbO6", "space_group": "P-31c", "property": "Bader charges", "method": {"name": "r²SCAN, with Bader's analysis of the density", "program": "our DFT code", "known_error": "In our tests on over 100 crystals, our DFT code's and VASP's mean charges of an element differed by 0.01 e in the median, and by about 0.3 e at most, in perchlorates, where our DFT code's match a calculation with all the electrons."}, "notes": ["A Bader charge is not an oxidation state: in a salt it's usually smaller, and in an alloy it also counts how the atoms share the space.", "Our own script averages the atoms' charges, and gives any maximum of the density on a bond between two like atoms of a non-metal or metalloid to those atoms.", "The values leave out spin–orbit coupling.", "The remaining notes are on the crystal's structure and ground state.", "The gap in r²SCAN is typically 20 to 30% too narrow, by our tests."], "structure": {"cell": {"a": 5.422, "c": 10.268}, "sites": [["La", "2b", 0, 0, 0], ["Zr", "2c", "1/3", "2/3", 0.25], ["Sb", "2d", "2/3", "1/3", 0.25], ["O", "12i", 0.0158, 0.3753, 0.6422]], "relaxed_in": "r²SCAN", "starting_structure": "a calculated one from the Alexandria database"}, "values": {"mean_charges_e": {"La": 2.3, "Zr": 2.67, "Sb": 3.06, "O": -1.34}, "mean_basin_volumes_Å3": {"La": 19.5, "Zr": 10.2, "Sb": 8.9, "O": 15.4}}, "ground_state": {"method": "r²SCAN", "program": "our DFT code", "energy_above_hull_meV_per_atom": 48, "magnetic_order": "none"}, "run_times": {"this_property": ["Our DFT code, r²SCAN single point with Bader charges (18 atoms, 196 k-points): 21 s on 4 vCPUs (AMD EPYC)."]}}